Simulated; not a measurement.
{"formula": "PdPtS2", "space_group": "Pmmm", "property": "electronic permittivity and Born charges", "method": {"name": "HSE06 perturbation theory, with the ions held, on the structure from r²SCAN", "program": "dft", "known_error": "In our tests of HSE06 on 19 crystals without moments, the electronic permittivity was typically 2% from the measured one, and at worst 35% too low."}, "notes": ["The indices and the reflectance, at normal incidence, hold well below the gap and above the vibrations, and the polarisability is by Clausius and Mossotti's relation. A single permittivity is a mean over directions, and the single index and the reflectance follow from the mean electronic permittivity. The principal indices are listed lowest first, and the birefringence is their spread.", "Tensors have x along a and y in the plane of a and b, and a Born tensor is that of the atom at its site's listed position, with a row for each direction of the field.", "The structure's stability wasn't tested in HSE06.", "The remaining notes are on the crystal's structure and ground state.", "The ground state's two gaps alone don't show whether spin–orbit coupling has inverted the bands."], "caution": "Some of these results are doubtful; see the notes after them.", "structure": {"cell": {"a": 3.497, "b": 3.496, "c": 6.142}, "sites": [["Pd", "1a", 0, 0, 0], ["Pt", "1h", 0.5, 0.5, 0.5], ["S", "2s", 0.5, 0, 0.2523]], "relaxed_in": "r²SCAN", "starting_structure": "a calculated one from the Open Quantum Materials Database"}, "values": {"electronic_permittivity": 11.0, "refractive_index": 3.32, "principal_refractive_indices": [2.991, 3.136, 3.77], "birefringence": 0.779, "reflectance_below_the_gap": 0.288, "electronic_polarisability_Å3_per_formula_unit": 13.8, "electronic_permittivity_tensor": [[9.83, 0, 0], [0, 8.95, 0], [0, 0, 14.2]], "born_charges_e": [{"site": "Pd", "mean": 0.39, "tensor": [[1.45, 0, 0], [0, -1.01, 0], [0, 0, 0.73]]}, {"site": "Pt", "mean": -0.54, "tensor": [[-1.88, 0, 0], [0, 0.99, 0], [0, 0, -0.72]]}, {"site": "S", "mean": 0.07, "tensor": [[0.21, 0, 0], [0, 0.01, 0], [0, 0, 0]]}]}, "ground_state": {"method": "r²SCAN", "program": "dft", "energy_above_hull_meV_per_atom": 3, "magnetic_order": "none"}, "notes_on_the_results": {"notes": ["Where the gap without exact exchange is narrow or closed, as it is here, HSE06's electronic permittivity can be far off.", "Spin–orbit coupling may invert the bands, and these values, which leave it out, could then be far off.", "The remaining notes are on the crystal's structure and ground state.", "In r²SCAN, a gap as narrow as this crystal's is often half the real one, or less."]}, "run_times": {"this_property": ["HSE06 single point (4 atoms, 100 k-points): 6 s on 16 vCPUs (AMD EPYC).", "HSE06 DFPT permittivity and Born charges with their ground state (4 atoms, 100 k-points, 1,152-point non-uniform k-mesh for the field's response in a reduced basis, 32-point k-mesh for the exact exchange in that response): 11 min on 16 vCPUs (AMD EPYC).", "Together these used 2.9 vCPU-hours."]}}